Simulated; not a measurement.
{"material": "amorphous Al₀.₇P₀.₃O₁.₈ on InAs", "family": "amorphous insulators on silicon, germanium and other cubic channels", "design": {"channel": "InAs", "host": "Al", "guest": "P", "share": 0.3, "nitrogen": 0}, "what": "one periodic stack of amorphous Al₀.₇P₀.₃O₁.₈ and InAs(001), with two interfaces", "formula": "Al45In48As40O127P19", "method": "A stack is periodic, with two abrupt interfaces on InAs(001), and has no native oxide, interlayer, hydrogen or fixed charge. Both of the channel's faces end in In. The insulator has just enough extra anions to take the electrons of the faces' cut bonds. The insulator was melted and quenched between the faces by the learned potential PET-MAD, with every mass set to 25 u, under restraints that keep the channel whole, its back bonds free of anions, the anions apart and the film unpolarised. Then r²SCAN relaxed it for up to about eight steps at one k-point, with the channel's inner planes held, and lined up the two sides by the potentials at their atoms. The insulator's edges are medians over 6 cells of the glass alone, which PET-MAD quenched and r²SCAN relaxed. They are from PBE0 with 1/ε∞ of exact exchange, in one snapshot of PET-MAD's zero-point and 300 K vibrations. The channel's edges are HSE06's at r²SCAN's lattice, with the valence edge raised as spin–orbit coupling raises r²SCAN's. The code is our DFT code, but for the channel's lattice and spin–orbit shift and the glass's ε∞, which are VASP's.", "check_against_measurements": {"summary": "This method failed its check, against internal photoemission from one group on 12 channels and photoemission from seven groups on silicon. Between channels, a change in the insulator's conduction edge over the channel's valence edge was 0.68 eV off (root mean square), where 0.5 was allowed and predicting no change gives 0.70. A change of insulator was 0.69 eV off for electrons, against 0.64, and 0.87 for holes, against 0.92. Without silica, both were about twice as far off as predicting no change. Against internal photoemission, the conduction edges of insulators other than silica lay 0.5 eV too low on silicon, on average, and 0.5 eV too high on germanium. Barriers for holes were 0.7 eV too high on average, and Al₂O₃'s and HfO₂'s on silicon 0.9 to 2.3 eV too high. Nine of the alloy channels weren't compared, SiGe among them. The channel's gap, which the barrier for electrons subtracts, is unchecked, as are the density, the permittivity and the bonds.", "properties": {}}, "caveats": ["The potential feels no long-range field, and it sets where the ions near the interface end up, and so the interface's dipole. Melting eight pairs again in r²SCAN moved their mean barriers by up to 0.7 eV, and the standard errors leave that out.", "A stack has a gap if r²SCAN gives it over 0.3 eV at its one k-point. The others are averaged in, and the mean is unsound if they are the majority.", "By our own rule, a cell is partly crystallised if its cations' strongest Bragg peak is over half a perfect crystal's. Glassy ones have 0.15 to 0.4 of it, and some lie between.", "The hybrid's gaps of these glasses can miss those of real films by about 2 eV either way. Silica's is 9.9 eV against a measured 8.9 (Afanas'ev and Stesmans, 2000)."], "against_photoemission": "This very pair wasn't compared. In the check's Al₂O₃ on InAs, the insulator's conduction edge over the channel's valence edge is 0.26 eV above one group's measured value, and the barrier for holes is 0.80 eV above what follows from that group's gap of the insulator. This design may miss by another amount.", "this_stack": {"electron_barrier_ev": 4.576, "hole_barrier_ev": 3.781, "r2scan_gap_at_one_k_point_ev": 0.196}, "mean_of_all_stacks": {"electron_barrier_ev": 4.582, "hole_barrier_ev": 3.776, "percent_with_a_gap": 80.0}, "partly_crystallised": false, "strongest_bragg_peak_of_the_cations": 0.116, "mean_atom_of_the_channel_faces": {"bonds_to_insulator_anions": 2.688, "bonds_to_insulator_cations": 0.625, "bonds_along_the_face": 0.0, "share_with_under_four_bonds": 0.062}, "largest_force_left_ev_angstrom": 0.088, "quench_ps": 14.1, "structure_from_learned_potential": {"lattice_angstrom": [[12.219, 0.0, 0.0], [0.0, 12.219, 0.0], [0.0, 0.0, 34.609]], "sites_fractional": [["In", 0.0136, 0.0234, 0.4426], ["In", 0.2681, 0.2537, 0.4389], ["In", 0.0425, 0.4912, 0.4423], ["In", 0.2405, 0.74, 0.4625], ["In", 0.5496, 0.9938, 0.4498], ["In", 0.7451, 0.2756, 0.4402], ["In", 0.4839, 0.5067, 0.4361], ["In", 0.7212, 0.7034, 0.4366], ["As", 0.1383, 0.3674, 0.3906], ["As", 0.3976, 0.1162, 0.4018], ["As", 0.1322, 0.8753, 0.4044], ["As", 0.3615, 0.647, 0.3988], ["As", 0.6178, 0.3882, 0.3933], ["As", 0.8658, 0.1329, 0.3994], ["As", 0.6292, 0.8658, 0.3946], ["As", 0.8871, 0.6132, 0.399], ["In", 0.9956, 0.2475, 0.3532], ["In", 0.255, 0.0006, 0.3569], ["In", 0.0022, 0.7551, 0.3564], ["In", 0.2556, 0.5092, 0.3528], ["In", 0.4986, 0.2488, 0.3532], ["In", 0.7512, 0.0017, 0.3537], ["In", 0.4955, 0.7505, 0.3526], ["In", 0.7562, 0.5044, 0.3523], ["As", 0.125, 0.125, 0.3089], ["As", 0.375, 0.375, 0.3089], ["As", 0.125, 0.625, 0.3089], ["As", 0.375, 0.875, 0.3089], ["As", 0.625, 0.125, 0.3089], ["As", 0.875, 0.375, 0.3089], ["As", 0.625, 0.625, 0.3089], ["As", 0.875, 0.875, 0.3089], ["In", 0.0, 0.0, 0.2648], ["In", 0.25, 0.25, 0.2648], ["In", 0.0, 0.5, 0.2648], ["In", 0.25, 0.75, 0.2648], ["In", 0.5, 0.0, 0.2648], ["In", 0.75, 0.25, 0.2648], ["In", 0.5, 0.5, 0.2648], ["In", 0.75, 0.75, 0.2648], ["As", 0.125, 0.375, 0.2207], ["As", 0.375, 0.125, 0.2207], ["As", 0.125, 0.875, 0.2207], ["As", 0.375, 0.625, 0.2207], ["As", 0.625, 0.375, 0.2207], ["As", 0.875, 0.125, 0.2207], ["As", 0.625, 0.875, 0.2207], ["As", 0.875, 0.625, 0.2207], ["In", 0.0, 0.25, 0.1765], ["In", 0.25, 0.0, 0.1765], ["In", 0.0, 0.75, 0.1765], ["In", 0.25, 0.5, 0.1765], ["In", 0.5, 0.25, 0.1765], ["In", 0.75, 0.0, 0.1765], ["In", 0.5, 0.75, 0.1765], ["In", 0.75, 0.5, 0.1765], ["As", 0.125, 0.125, 0.1324], ["As", 0.375, 0.375, 0.1324], ["As", 0.125, 0.625, 0.1324], ["As", 0.375, 0.875, 0.1324], ["As", 0.625, 0.125, 0.1324], ["As", 0.875, 0.375, 0.1324], ["As", 0.625, 0.625, 0.1324], ["As", 0.875, 0.875, 0.1324], ["In", 0.0028, 0.9959, 0.0866], ["In", 0.2544, 0.247, 0.0894], ["In", 0.9974, 0.5011, 0.088], ["In", 0.2442, 0.7575, 0.0896], ["In", 0.4945, 0.0103, 0.0891], ["In", 0.7601, 0.2382, 0.0859], ["In", 0.5103, 0.4888, 0.0888], ["In", 0.7557, 0.7428, 0.0896], ["As", 0.1271, 0.3709, 0.0477], ["As", 0.3792, 0.1359, 0.0429], ["As", 0.1186, 0.8651, 0.0425], ["As", 0.3872, 0.6316, 0.0499], ["As", 0.6125, 0.347, 0.0431], ["As", 0.888, 0.118, 0.0393], ["As", 0.6427, 0.8882, 0.0519], ["As", 0.868, 0.6189, 0.0419], ["In", 0.0283, 0.2468, 0.9953], ["In", 0.2429, 0.0047, 0.0053], ["In", 0.9876, 0.7327, 0.9919], ["In", 0.237, 0.5247, 0.0148], ["In", 0.5197, 0.2206, 0.9841], ["In", 0.7528, 0.9898, 0.9954], ["In", 0.4814, 0.7982, 0.0181], ["In", 0.7625, 0.4558, 0.0085], ["P", 0.4209, 0.7873, 0.7494], ["O", 0.637, 0.9523, 0.7582], ["O", 0.1365, 0.3713, 0.4824], ["O", 0.7125, 0.0098, 0.4771], ["O", 0.6327, 0.2315, 0.9348], ["O", 0.3712, 0.0795, 0.8322], ["O", 0.8946, 0.4456, 0.898], ["O", 0.1232, 0.8256, 0.4964], ["O", 0.8558, 0.4009, 0.8213], ["O", 0.4022, 0.9141, 0.9866], ["O", 0.4146, 0.9205, 0.5588], ["O", 0.5458, 0.9487, 0.6358], ["O", 0.8556, 0.8565, 0.9058], ["O", 0.5256, 0.3096, 0.7077], ["O", 0.4308, 0.4405, 0.7531], ["O", 0.3598, 0.7309, 0.8751], ["O", 0.8173, 0.0368, 0.7911], ["O", 0.1291, 0.6345, 0.9908], ["Al", 0.3892, 0.1709, 0.5231], ["Al", 0.8778, 0.5511, 0.821], ["O", 0.5559, 0.9132, 0.8424], ["P", 0.7323, 0.6147, 0.7414], ["O", 0.94, 0.5005, 0.5908], ["Al", 0.3555, 0.4192, 0.8378], ["Al", 0.3566, 0.2599, 0.6668], ["O", 0.0723, 0.3595, 0.6223], ["O", 0.5045, 0.9432, 0.9111], ["O", 0.0262, 0.2092, 0.537], ["O", 0.4523, 0.2423, 0.7709], ["O", 0.6417, 0.4477, 0.5528], ["O", 0.3058, 0.7693, 0.7344], ["O", 0.0985, 0.1206, 0.6074], ["O", 0.1795, 0.9936, 0.8199], ["Al", 0.0954, 0.2313, 0.6451], ["O", 0.9699, 0.5257, 0.4964], ["O", 0.9085, 0.1764, 0.8392], ["P", 0.8757, 0.1455, 0.7985], ["Al", 0.2481, 0.1032, 0.6106], ["O", 0.3625, 0.4899, 0.8848], ["O", 0.7111, 0.8434, 0.9601], ["P", 0.8668, 0.4553, 0.4945], ["Al", 0.7342, 0.7804, 0.5619], ["Al", 0.7065, 0.568, 0.5425], ["O", 0.6153, 0.5752, 0.7443], ["Al", 0.9684, 0.6408, 0.5773], ["O", 0.916, 0.4383, 0.6577], ["O", 0.221, 0.4219, 0.8177], ["Al", 0.4243, 0.6073, 0.8628], ["O", 0.9109, 0.9804, 0.4885], ["O", 0.8048, 0.5747, 0.7763], ["Al", 0.1284, 0.3084, 0.8173], ["O", 0.1066, 0.1556, 0.4586], ["P", 0.3724, 0.4545, 0.6212], ["Al", 0.7944, 0.3642, 0.7773], ["P", 0.7978, 0.9266, 0.492], ["O", 0.3318, 0.2802, 0.7174], ["O", 0.9995, 0.6849, 0.6286], ["O", 0.4214, 0.8907, 0.7759], ["P", 0.2462, 0.0814, 0.8353], ["P", 0.1709, 0.9628, 0.9068], ["O", 0.3534, 0.4033, 0.6601], ["Al", 0.9252, 0.9533, 0.9341], ["Al", 0.5051, 0.5518, 0.7782], ["O", 0.0923, 0.3436, 0.7691], ["O", 0.3937, 0.1263, 0.9481], ["O", 0.5912, 0.057, 0.9792], ["O", 0.564, 0.6134, 0.8718], ["O", 0.4274, 0.3002, 0.8448], ["O", 0.1872, 0.5674, 0.7421], ["Al", 0.3542, 0.6732, 0.6286], ["O", 0.6718, 0.0388, 0.886], ["Al", 0.4458, 0.2381, 0.5913], ["O", 0.785, 0.56, 0.706], ["O", 0.5022, 0.245, 0.5443], ["O", 0.7712, 0.6764, 0.9227], ["O", 0.628, 0.4207, 0.8786], ["O", 0.6119, 0.027, 0.5602], ["Al", 0.732, 0.0848, 0.5756], ["O", 0.1748, 0.6889, 0.8488], ["O", 0.2474, 0.3051, 0.9153], ["O", 0.0378, 0.2335, 0.6906], ["O", 0.4086, 0.7863, 0.608], ["O", 0.334, 0.1559, 0.5724], ["P", 0.2246, 0.5533, 0.5689], ["O", 0.8773, 0.102, 0.5692], ["O", 0.0214, 0.3178, 0.9395], ["Al", 0.1396, 0.4844, 0.7763], ["O", 0.0481, 0.9762, 0.9067], ["O", 0.2495, 0.4817, 0.6062], ["O", 0.6268, 0.6967, 0.5391], ["O", 0.8282, 0.0594, 0.9431], ["O", 0.5728, 0.6435, 0.4634], ["Al", 0.4737, 0.0041, 0.9559], ["O", 0.8166, 0.6583, 0.5653], ["Al", 0.8989, 0.3188, 0.8628], ["Al", 0.2456, 0.4654, 0.4863], ["O", 0.0493, 0.3234, 0.8596], ["P", 0.6499, 0.2889, 0.7171], ["P", 0.9552, 0.4036, 0.6172], ["O", 0.9836, 0.6271, 0.9393], ["O", 0.2376, 0.2069, 0.6476], ["O", 0.7246, 0.2247, 0.5589], ["O", 0.8883, 0.3061, 0.603], ["Al", 0.6879, 0.0901, 0.7698], ["Al", 0.8667, 0.359, 0.9385], ["P", 0.6405, 0.5251, 0.8542], ["P", 1.0, 0.7601, 0.6634], ["P", 0.754, 0.7992, 0.9219], ["O", 0.273, 0.4929, 0.5349], ["O", 0.6657, 0.1679, 0.7262], ["O", 0.1841, 0.5807, 0.4646], ["O", 0.825, 0.2543, 0.9025], ["Al", 0.6136, 0.3738, 0.9261], ["O", 0.7574, 0.5701, 0.8549], ["O", 0.1699, 0.1464, 0.9729], ["O", 0.7977, 0.8155, 0.4715], ["P", 0.5985, 0.9375, 0.8823], ["O", 0.5072, 0.8065, 0.7173], ["Al", 0.0184, 0.0868, 0.5659], ["O", 0.5718, 0.0998, 0.8033], ["O", 0.3077, 0.9893, 0.6284], ["O", 0.7683, 0.5343, 0.4969], ["Al", 0.6314, 0.3136, 0.5341], ["O", 0.1215, 0.5083, 0.8953], ["Al", 0.262, 0.1699, 0.9346], ["O", 0.9676, 0.1684, 0.7697], ["Al", 0.7369, 0.1441, 0.9162], ["Al", 0.4228, 0.9284, 0.6113], ["Al", 0.519, 0.9716, 0.53], ["O", 0.4594, 0.6913, 0.7743], ["O", 0.1078, 0.584, 0.5653], ["O", 0.4592, 0.2041, 0.6389], ["O", 0.6097, 0.4989, 0.8126], ["O", 0.6685, 0.3626, 0.7526], ["O", 0.0335, 0.5337, 0.8074], ["O", 0.4397, 0.5578, 0.6246], ["O", 0.2515, 0.4949, 0.9554], ["O", 0.8703, 0.3953, 0.4547], ["O", 0.458, 0.0667, 0.4975], ["O", 0.2006, 0.7087, 0.9208], ["O", 0.0677, 0.9666, 0.5461], ["O", 0.8619, 0.3682, 0.5259], ["O", 0.6623, 0.8269, 0.8906], ["O", 0.4077, 0.5418, 0.8183], ["O", 0.7791, 0.8973, 0.5357], ["Al", 0.3447, 0.417, 0.9278], ["Al", 0.3434, 0.7893, 0.5579], ["Al", 0.8812, 0.5918, 0.9037], ["O", 0.2737, 0.6564, 0.6666], ["Al", 0.4622, 0.1898, 0.8173], ["O", 0.0817, 0.729, 0.6948], ["O", 0.297, 0.6525, 0.5787], ["Al", 0.8262, 0.4264, 0.6943], ["O", 0.2106, 0.1982, 0.8281], ["P", 0.4296, 0.3235, 0.7393], ["P", 0.0994, 0.8458, 0.5397], ["O", 0.5488, 0.8697, 0.4948], ["O", 0.6992, 0.8303, 0.6083], ["O", 0.6463, 0.2957, 0.4846], ["O", 0.6996, 0.8938, 0.6774], ["O", 0.774, 0.2213, 0.7884], ["O", 0.718, 0.3315, 0.684], ["O", 0.2234, 0.9458, 0.9449], ["Al", 0.1313, 0.5907, 0.9409], ["Al", 0.5264, 0.7296, 0.5015], ["O", 0.9382, 0.8916, 0.9788], ["O", 0.9438, 0.6311, 0.8594], ["O", 0.7337, 0.7399, 0.738], ["O", 0.2249, 0.0735, 0.8886], ["O", 0.8865, 0.366, 0.7369], ["O", 0.3584, 0.4117, 0.4611], ["O", 0.2061, 0.8307, 0.5619], ["Al", 0.5333, 0.9583, 0.7953], ["Al", 0.6459, 0.8486, 0.7211], ["P", 0.6687, 0.9268, 0.6354], ["Al", 0.122, 0.2362, 0.5002], ["Al", 0.8713, 0.2501, 0.5562], ["Al", 0.0779, 0.5826, 0.853], ["O", 0.8778, 0.3421, 0.9897], ["O", 0.4746, 0.3758, 0.9462], ["O", 0.2713, 0.2179, 0.5006], ["O", 0.7279, 0.4342, 0.9493], ["O", 0.3796, 0.7314, 0.5105], ["Al", 0.0039, 0.274, 0.7356], ["O", 0.2111, 0.8714, 0.8783], ["P", 0.2371, 0.7444, 0.8813], ["O", 0.0074, 0.7717, 0.5549], ["Al", 0.2161, 0.6723, 0.7105], ["Al", 0.1101, 0.3647, 0.9042], ["O", 0.7335, 0.0288, 0.6241], ["O", 0.4188, 0.3794, 0.5913]]}, "structure_after_r2scan": {"lattice_angstrom": [[12.219, 0.0, 0.0], [0.0, 12.219, 0.0], [0.0, 0.0, 34.609]], "sites_fractional": [["In", 0.0159, 0.0231, 0.4431], ["In", 0.2655, 0.2526, 0.4388], ["In", 0.0425, 0.492, 0.4423], ["In", 0.2416, 0.7408, 0.4645], ["In", 0.5491, 0.9936, 0.45], ["In", 0.7445, 0.273, 0.4414], ["In", 0.4848, 0.503, 0.4373], ["In", 0.721, 0.6975, 0.4397], ["As", 0.1364, 0.3684, 0.3898], ["As", 0.3962, 0.1149, 0.4014], ["As", 0.1342, 0.8751, 0.4046], ["As", 0.3613, 0.646, 0.3992], ["As", 0.6182, 0.3874, 0.3934], ["As", 0.8651, 0.1321, 0.3997], ["As", 0.6281, 0.8634, 0.3949], ["As", 0.8861, 0.616, 0.3987], ["In", 0.9941, 0.2462, 0.3537], ["In", 0.2544, 0.9997, 0.357], ["In", 0.004, 0.7566, 0.3569], ["In", 0.2565, 0.509, 0.3532], ["In", 0.4985, 0.2481, 0.3536], ["In", 0.7501, 0.9994, 0.3546], ["In", 0.4948, 0.7489, 0.3531], ["In", 0.7566, 0.5044, 0.3529], ["As", 0.125, 0.125, 0.3089], ["As", 0.375, 0.375, 0.3089], ["As", 0.125, 0.625, 0.3089], ["As", 0.375, 0.875, 0.3089], ["As", 0.625, 0.125, 0.3089], ["As", 0.875, 0.375, 0.3089], ["As", 0.625, 0.625, 0.3089], ["As", 0.875, 0.875, 0.3089], ["In", 0.0, 0.0, 0.2648], ["In", 0.25, 0.25, 0.2648], ["In", 0.0, 0.5, 0.2648], ["In", 0.25, 0.75, 0.2648], ["In", 0.5, 0.0, 0.2648], ["In", 0.75, 0.25, 0.2648], ["In", 0.5, 0.5, 0.2648], ["In", 0.75, 0.75, 0.2648], ["As", 0.125, 0.375, 0.2207], ["As", 0.375, 0.125, 0.2207], ["As", 0.125, 0.875, 0.2207], ["As", 0.375, 0.625, 0.2207], ["As", 0.625, 0.375, 0.2207], ["As", 0.875, 0.125, 0.2207], ["As", 0.625, 0.875, 0.2207], ["As", 0.875, 0.625, 0.2207], ["In", 0.0, 0.25, 0.1765], ["In", 0.25, 0.0, 0.1765], ["In", 0.0, 0.75, 0.1765], ["In", 0.25, 0.5, 0.1765], ["In", 0.5, 0.25, 0.1765], ["In", 0.75, 0.0, 0.1765], ["In", 0.5, 0.75, 0.1765], ["In", 0.75, 0.5, 0.1765], ["As", 0.125, 0.125, 0.1324], ["As", 0.375, 0.375, 0.1324], ["As", 0.125, 0.625, 0.1324], ["As", 0.375, 0.875, 0.1324], ["As", 0.625, 0.125, 0.1324], ["As", 0.875, 0.375, 0.1324], ["As", 0.625, 0.625, 0.1324], ["As", 0.875, 0.875, 0.1324], ["In", 0.0026, 0.9964, 0.0858], ["In", 0.255, 0.2466, 0.0888], ["In", 0.9971, 0.5007, 0.0873], ["In", 0.2454, 0.7566, 0.0884], ["In", 0.4954, 0.0091, 0.0885], ["In", 0.7591, 0.2391, 0.0853], ["In", 0.5092, 0.4898, 0.0883], ["In", 0.7552, 0.7429, 0.0892], ["As", 0.1254, 0.3688, 0.0467], ["As", 0.3793, 0.134, 0.0417], ["As", 0.118, 0.8645, 0.0414], ["As", 0.3876, 0.631, 0.0477], ["As", 0.608, 0.345, 0.0427], ["As", 0.8852, 0.1182, 0.0382], ["As", 0.6405, 0.886, 0.0505], ["As", 0.8661, 0.6177, 0.0412], ["In", 0.0252, 0.2461, 0.9938], ["In", 0.2424, 0.0039, 0.0032], ["In", 0.9861, 0.7326, 0.9915], ["In", 0.2345, 0.5235, 0.0138], ["In", 0.5165, 0.2185, 0.9827], ["In", 0.7495, 0.9872, 0.9943], ["In", 0.4821, 0.796, 0.0144], ["In", 0.759, 0.454, 0.0079], ["P", 0.4171, 0.7891, 0.7487], ["O", 0.6327, 0.9539, 0.7569], ["O", 0.1343, 0.3734, 0.4823], ["O", 0.7124, 0.0098, 0.4744], ["O", 0.6273, 0.2309, 0.933], ["O", 0.3675, 0.0817, 0.8312], ["O", 0.8889, 0.4455, 0.8973], ["O", 0.1211, 0.8282, 0.4961], ["O", 0.8509, 0.4008, 0.8207], ["O", 0.3995, 0.9128, 0.9843], ["O", 0.4144, 0.9247, 0.5593], ["O", 0.5456, 0.9521, 0.6346], ["O", 0.8537, 0.8542, 0.9055], ["O", 0.5193, 0.3139, 0.7065], ["O", 0.4247, 0.4416, 0.7532], ["O", 0.3526, 0.7327, 0.8745], ["O", 0.8108, 0.0397, 0.7894], ["O", 0.1263, 0.6329, 0.9901], ["Al", 0.3864, 0.1707, 0.5233], ["Al", 0.8713, 0.5504, 0.8207], ["O", 0.5548, 0.9134, 0.8406], ["P", 0.7243, 0.6126, 0.7406], ["O", 0.9428, 0.5044, 0.59], ["Al", 0.3488, 0.4216, 0.8371], ["Al", 0.3519, 0.2647, 0.6664], ["O", 0.0689, 0.3618, 0.6222], ["O", 0.5029, 0.9414, 0.9094], ["O", 0.0217, 0.2118, 0.5358], ["O", 0.4481, 0.2413, 0.7692], ["O", 0.6385, 0.4504, 0.5512], ["O", 0.3025, 0.7718, 0.7331], ["O", 0.095, 0.1235, 0.6068], ["O", 0.1803, 0.9901, 0.8174], ["Al", 0.0916, 0.2334, 0.645], ["O", 0.9651, 0.5292, 0.4949], ["O", 0.9023, 0.1777, 0.8376], ["P", 0.869, 0.1483, 0.7969], ["Al", 0.2445, 0.1061, 0.6107], ["O", 0.3561, 0.4909, 0.8842], ["O", 0.7051, 0.8415, 0.9584], ["P", 0.8624, 0.4587, 0.4929], ["Al", 0.7332, 0.7818, 0.5615], ["Al", 0.7051, 0.5702, 0.5422], ["O", 0.6066, 0.576, 0.7436], ["Al", 0.9673, 0.6463, 0.5772], ["O", 0.9096, 0.4425, 0.6564], ["O", 0.2151, 0.4224, 0.8166], ["Al", 0.4174, 0.6088, 0.8625], ["O", 0.9097, 0.9867, 0.488], ["O", 0.7967, 0.5669, 0.775], ["Al", 0.1235, 0.3081, 0.8162], ["O", 0.1052, 0.1596, 0.4573], ["P", 0.3647, 0.4586, 0.62], ["Al", 0.7888, 0.3691, 0.7763], ["P", 0.7989, 0.9275, 0.4894], ["O", 0.3257, 0.2852, 0.7166], ["O", 0.9967, 0.6921, 0.6276], ["O", 0.4177, 0.8935, 0.7745], ["P", 0.2423, 0.0801, 0.8334], ["P", 0.1646, 0.9629, 0.9057], ["O", 0.3451, 0.4076, 0.6587], ["Al", 0.9207, 0.9534, 0.9336], ["Al", 0.4975, 0.5536, 0.7781], ["O", 0.0869, 0.345, 0.768], ["O", 0.3901, 0.1243, 0.9457], ["O", 0.5886, 0.0556, 0.9771], ["O", 0.5573, 0.6133, 0.8711], ["O", 0.4213, 0.3031, 0.8427], ["O", 0.1817, 0.5692, 0.7415], ["Al", 0.3505, 0.6772, 0.629], ["O", 0.6697, 0.0385, 0.8843], ["Al", 0.4396, 0.2431, 0.5909], ["O", 0.776, 0.5598, 0.7046], ["O", 0.4987, 0.2465, 0.5444], ["O", 0.7659, 0.6749, 0.9211], ["O", 0.6234, 0.4209, 0.8779], ["O", 0.6182, 0.0256, 0.5584], ["Al", 0.7297, 0.091, 0.5767], ["O", 0.1689, 0.6872, 0.8478], ["O", 0.2431, 0.3043, 0.9134], ["O", 0.0317, 0.2346, 0.6897], ["O", 0.4055, 0.7904, 0.6086], ["O", 0.3298, 0.1579, 0.5721], ["P", 0.2216, 0.5603, 0.5676], ["O", 0.874, 0.1049, 0.5687], ["O", 0.0167, 0.3156, 0.9379], ["Al", 0.1334, 0.4859, 0.7756], ["O", 0.0421, 0.979, 0.9061], ["O", 0.2424, 0.4876, 0.6047], ["O", 0.6253, 0.6984, 0.5386], ["O", 0.823, 0.0587, 0.9421], ["O", 0.5676, 0.6445, 0.4637], ["Al", 0.4711, 0.0032, 0.9539], ["O", 0.8157, 0.6597, 0.5642], ["Al", 0.8943, 0.318, 0.8619], ["Al", 0.2442, 0.4662, 0.4861], ["O", 0.0446, 0.3229, 0.8584], ["P", 0.6437, 0.2913, 0.7161], ["P", 0.9528, 0.4075, 0.6166], ["O", 0.9794, 0.6266, 0.9389], ["O", 0.2336, 0.2105, 0.647], ["O", 0.7217, 0.229, 0.5587], ["O", 0.8855, 0.3116, 0.6014], ["Al", 0.682, 0.0926, 0.7685], ["Al", 0.8614, 0.3581, 0.9376], ["P", 0.6336, 0.5251, 0.8534], ["P", 0.9848, 0.7519, 0.666], ["P", 0.7505, 0.7979, 0.9206], ["O", 0.2733, 0.5009, 0.5338], ["O", 0.6576, 0.1701, 0.7249], ["O", 0.1845, 0.5813, 0.4632], ["O", 0.8205, 0.2535, 0.9014], ["Al", 0.6083, 0.3734, 0.9254], ["O", 0.75, 0.5707, 0.8531], ["O", 0.1682, 0.1462, 0.9714], ["O", 0.8072, 0.8229, 0.4649], ["P", 0.597, 0.9369, 0.8807], ["O", 0.504, 0.806, 0.7165], ["Al", 0.0148, 0.0904, 0.5655], ["O", 0.5671, 0.1018, 0.8021], ["O", 0.3054, 0.9933, 0.6285], ["O", 0.764, 0.539, 0.4953], ["Al", 0.6275, 0.3158, 0.5339], ["O", 0.1153, 0.5075, 0.8943], ["Al", 0.2587, 0.1694, 0.9328], ["O", 0.9611, 0.1699, 0.7681], ["Al", 0.7323, 0.1435, 0.9152], ["Al", 0.4205, 0.9322, 0.6121], ["Al", 0.5193, 0.9734, 0.5303], ["O", 0.4541, 0.6939, 0.774], ["O", 0.1057, 0.5916, 0.5619], ["O", 0.4546, 0.2101, 0.6383], ["O", 0.601, 0.4981, 0.812], ["O", 0.6634, 0.3655, 0.7512], ["O", 0.0267, 0.5344, 0.8064], ["O", 0.4339, 0.5608, 0.6232], ["O", 0.2453, 0.4922, 0.9544], ["O", 0.8646, 0.4002, 0.4528], ["O", 0.4574, 0.0678, 0.4974], ["O", 0.1937, 0.7078, 0.92], ["O", 0.0664, 0.973, 0.5441], ["O", 0.8569, 0.37, 0.5236], ["O", 0.6619, 0.8265, 0.8883], ["O", 0.3996, 0.545, 0.8179], ["O", 0.778, 0.8894, 0.5315], ["Al", 0.3397, 0.4159, 0.9268], ["Al", 0.3411, 0.7946, 0.5588], ["Al", 0.8775, 0.5911, 0.9036], ["O", 0.2687, 0.6583, 0.6663], ["Al", 0.4577, 0.1919, 0.8161], ["O", 0.0757, 0.7288, 0.6948], ["O", 0.2932, 0.659, 0.5785], ["Al", 0.82, 0.4269, 0.6932], ["O", 0.2028, 0.1952, 0.8257], ["P", 0.4242, 0.3255, 0.7388], ["P", 0.0972, 0.8514, 0.5394], ["O", 0.5469, 0.8708, 0.4945], ["O", 0.6989, 0.8335, 0.6073], ["O", 0.64, 0.2974, 0.484], ["O", 0.6965, 0.8922, 0.6768], ["O", 0.7682, 0.2248, 0.7867], ["O", 0.7118, 0.3323, 0.6825], ["O", 0.2176, 0.9433, 0.9435], ["Al", 0.1264, 0.5889, 0.9402], ["Al", 0.5233, 0.7314, 0.5021], ["O", 0.9325, 0.891, 0.9783], ["O", 0.9376, 0.6306, 0.859], ["O", 0.7287, 0.7381, 0.738], ["O", 0.2196, 0.0718, 0.887], ["O", 0.8804, 0.3669, 0.7355], ["O", 0.3555, 0.4107, 0.4602], ["O", 0.2044, 0.838, 0.5614], ["Al", 0.5294, 0.9607, 0.7941], ["Al", 0.6427, 0.8482, 0.721], ["P", 0.6681, 0.9284, 0.6352], ["Al", 0.1201, 0.2379, 0.5], ["Al", 0.8686, 0.2536, 0.5551], ["Al", 0.0713, 0.5818, 0.8522], ["O", 0.8752, 0.3425, 0.9886], ["O", 0.4695, 0.3759, 0.9451], ["O", 0.2689, 0.2172, 0.5002], ["O", 0.7229, 0.4322, 0.9487], ["O", 0.3772, 0.7358, 0.5112], ["Al", 0.9982, 0.2758, 0.7347], ["O", 0.1996, 0.8699, 0.877], ["P", 0.2295, 0.7439, 0.8805], ["O", 0.0049, 0.7788, 0.5548], ["Al", 0.211, 0.6748, 0.7103], ["Al", 0.1057, 0.3638, 0.9031], ["O", 0.7328, 0.0313, 0.6245], ["O", 0.4092, 0.3832, 0.5897]]}, "definitions": "The barrier for holes is the channel's valence edge less the insulator's, and that for electrons is the insulator's conduction edge less the channel's. By our own rule, the glass's valence edge passes over one filled level for every 20 anions, which in oxides usually puts it 0.2 to 0.7 eV under the highest, and with nitrogen can put it further. Its conduction edge passes over up to as many empty levels that are spread over fewer than ten atoms.", "run_times": ["r²SCAN and HSE06 on the channel's crystal in our DFT code (8 atoms): 52 s on 16 vCPUs (AMD EPYC).", "melt, quench and vibrations of the glass with PET-MAD, 6 runs (112 atoms): 2,508 to 2,716 s each on 4 vCPUs (AMD EPYC).", "r²SCAN relaxation of the glass in our DFT code, 6 runs (112 atoms): 93 to 296 s each on 16 vCPUs (AMD EPYC, Intel Xeon).", "levels of the glass in our DFT code, once with HSE06 and twice with dielectric-dependent PBE0, 6 runs (112 atoms): 156 to 320 s each on 16 vCPUs (AMD EPYC).", "melt and quench of the insulator on the channel with PET-MAD, 10 runs (279 atoms): 1,210 to 2,333 s each on 16 vCPUs (AMD EPYC).", "r²SCAN relaxation of the stack in our DFT code, 10 runs (279 atoms): 258 to 650 s each on 16 vCPUs (AMD EPYC, Intel Xeon)."]}